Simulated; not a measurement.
{"formula": "Ce2PdGa10", "space_group": "I4/mmm", "property": "relaxed structure and formation energy", "method": {"name": "r²SCAN", "program": "dft", "known_error": "On alloys and other crystals with few anions or none in our tests, it missed measured formation enthalpies by 0.05 eV per atom and volumes by 1.5% on average."}, "notes": ["A learned potential took the relaxation's first steps, and DFT finished it. No distortion of lower symmetry was looked for, except any that an order of spins or orbitals brings, so the crystal may be unstable against one.", "The hull is built from a list of measured and predicted phases of these elements, in the same method. Most of those were relaxed by a learned potential and then loosely by DFT, which in a few left the potential's cell as it was.", "In our tests the cohesive energies of 22 transition metals missed by 0.4 eV per atom on average, and a compound carries its elements' errors in proportion.", "The states at the Fermi level are averaged over about 0.1 eV.", "A label such as Ga1 counts that element's sites, in the structure's order.", "Our list of phases has no other structure of this formula, so none was compared.", "r²SCAN leaves the 4f electron of trivalent Ce at the Fermi level, which can make an insulator a metal. A partly filled 4f shell has several states in r²SCAN, and a calculation can end in one that is up to 0.1 eV per atom above the lowest.", "r²SCAN can give a metal moments that are too large, or that the real one lacks, and can choose the wrong order.", "The moment on Ce is the spin alone, without the orbital moment, which opposes the spin and is usually larger."], "caution": "Some of these results are doubtful; see the notes after them.", "values": {"formation_energy_eV_per_atom": -0.549, "energy_above_hull_meV_per_atom": 0, "cohesive_energy_eV_per_atom": 3.66, "band_gap_eV": 0.0, "states_at_fermi_level_per_eV_per_atom": 0.28, "unenhanced_sommerfeld_coefficient_mJ_per_K2_per_mol_of_atoms": 0.67, "density_g_per_cm3": 7.19, "volume_Å3_per_atom": 19.26, "magnetic_order": "antiferromagnetic", "kind_of_order_is_decided_in_this_method": false, "net_moment_μB_per_formula_unit": 0.0, "dimensions_of_bonding": 3, "is_polar": false, "nearest_neighbours_Å": {"Ga–Ga": 2.42, "Pd–Ga": 2.57, "Ce–Ga": 3.27}, "neighbours": {"Ce": "16 Ga (8 at 3.27, 4 at 3.40 and 4 at 3.52 Å)", "Pd": "8 Ga at 2.57 Å [cube]", "Ga1": "8 Ga (4 at 2.58 and 4 at 3.10 Å) and 4 Ce at 3.52 Å [distorted cuboctahedron]", "Ga2": "5 Ga (1 at 2.42 and 4 at 2.58 Å) and 4 Ce at 3.40 Å", "Ga3": "5 Ga (1 at 2.42 and 4 at 2.60 Å) and 4 Ce at 3.27 Å", "Ga4": "2 Pd at 2.57 Å, 7 Ga (2 at 2.60, 1 at 2.67 and 4 at 3.10 Å) and 2 Ce at 3.27 Å"}, "shortest_distances_of_other_pairs_Å": {"Ce–Pd": 3.75}, "lowest_mixture_of_other_formulas": [{"formula": "Ce2PdGa12", "space_group": "P4/nbm", "share_of_atoms": 0.462, "formation_energy_eV_per_atom": -0.471, "structure_is_from": "the Materials Project"}, {"formula": "CePdGa6", "space_group": "P4/mmm", "share_of_atoms": 0.369, "formation_energy_eV_per_atom": -0.55, "structure_is_from": "the Materials Project"}, {"formula": "Ce3Ga8", "space_group": "Immm", "share_of_atoms": 0.169, "formation_energy_eV_per_atom": -0.658, "structure_is_from": "Alexandria"}], "energy_above_that_mixture_meV_per_atom": -17}, "structure": {"cell": {"a": 4.388, "c": 26.006}, "sites": [["Ce", "4e", 0, 0, 0.1443], ["Pd", "2a", 0, 0, 0], ["Ga", "4d", 0, 0.5, 0.25], ["Ga", "4e", 0, 0, 0.3024], ["Ga", "4e", 0, 0, 0.3953], ["Ga", "8g", 0, 0.5, 0.0513]], "relaxed_in": "r²SCAN", "before_relaxation": {"source": "a calculated one from the Materials Project", "space_group": "I4/mmm", "cell": {"a": 4.42, "c": 26.176}, "sites": [["Ce", "4e", 0, 0, 0.1442], ["Pd", "2a", 0, 0, 0], ["Ga", "4d", 0, 0.5, 0.25], ["Ga", "4e", 0, 0, 0.3024], ["Ga", "4e", 0, 0, 0.3946], ["Ga", "8g", 0, 0.5, 0.052]]}}, "notes_on_the_results": {"notes": ["The formation energy is relative to fcc Ce, fcc Pd (ferromagnetic in r²SCAN, unlike the real metal; the moments lower it by about 10 meV per atom) and α-Ga.", "The relaxed crystal is itself among the listed phases, one from the Materials Project, and the Materials Project or the COD lists a sample in its space group.", "The magnetic order is undecided, since the lowest states are too close to rank with confidence.", "A distortion to a lower symmetry strains the crystal by up to 0.7% and shifts atoms by up to 0.02 Å, which is averaged out in the structure that is given."]}, "run_times": {"relaxation_and_ground_state": ["r²SCAN single point, 5 runs (13 atoms): from 34 s (243 k-points, light settings) to 3.0 min (243 k-points, spin-polarised, light settings) on 4 vCPUs (AMD EPYC), summing to 6.4 min.", "r²SCAN single point, 14 runs (spin-polarised): from 53 s (26 atoms, 100 k-points, light settings) to 8.7 min (26 atoms, 192 k-points) on 16 vCPUs (AMD EPYC), summing to 47 min.", "r²SCAN single point, 2 runs (26 atoms, 192 k-points, spin-polarised): 7.6 to 27 min each on 32 vCPUs (AMD EPYC).", "r²SCAN relaxation, 3 runs (spin-polarised): from 65 s (13 atoms, 144 k-points, 5 steps) to 5.6 min (26 atoms, 100 k-points, 6 steps) on 16 vCPUs (AMD EPYC), summing to 8.4 min.", "r²SCAN relaxation (26 atoms, 100 k-points, spin-polarised, 7 steps): 14 min on 32 vCPUs (AMD EPYC).", "r²SCAN single point with band energies (13 atoms, 400 k-points, bands at 256 k-points, spin-polarised): 3.8 min on 16 vCPUs (AMD EPYC).", "Together these used 42 vCPU-hours."]}}